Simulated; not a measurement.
{"formula": "Ca2NbIr3", "space_group": "P6_3/mmc", "property": "relaxed structure and formation energy", "method": {"name": "r²SCAN", "program": "dft", "known_error": "On alloys and other crystals with few anions or none in our tests, it missed measured formation enthalpies by 0.05 eV per atom and volumes by 1.5% on average. Its competing phases and elements may have used any of our builds. Put on one zero, their energies agreed within 0.13 meV per atom in nine of ten, but about one magnetic run in fifty ended in another state."}, "notes": ["A learned potential took the relaxation's first steps, and DFT finished it. No distortion of lower symmetry was looked for, except any that an order of spins or orbitals brings, so the crystal may be unstable against one.", "The values with spin–orbit coupling rest on a further run, with no atom moved. All the others leave it out.", "The hull is built from a list of measured and predicted phases of these elements, in the same method. Most of those were relaxed by a learned potential and then loosely by DFT, which in a few left the potential's cell as it was.", "In our tests the cohesive energies of 22 transition metals missed by 0.4 eV per atom on average, and a compound carries its elements' errors in proportion.", "The states at the Fermi level are averaged over about 0.1 eV.", "The formation energy is relative to fcc Ca, bcc Nb and fcc Ir.", "Our list of phases has no other structure of this formula, so none was compared."], "values": {"formation_energy_eV_per_atom": -0.58, "energy_above_hull_meV_per_atom": 0, "cohesive_energy_eV_per_atom": 5.91, "band_gap_eV": 0.0, "states_at_fermi_level_per_eV_per_atom": 0.54, "unenhanced_sommerfeld_coefficient_mJ_per_K2_per_mol_of_atoms": 1.26, "density_g_per_cm3": 11.16, "volume_Å3_per_atom": 18.6, "magnetic_order": "none", "formation_energy_with_spin_orbit_eV_per_atom": -0.575, "band_gap_with_spin_orbit_eV": 0.0, "states_at_fermi_level_with_spin_orbit_per_eV_per_atom": 0.55, "dimensions_of_bonding": 3, "is_polar": false, "nearest_neighbours_Å": {"Nb–Ir": 2.64, "Ca–Ca": 2.92}, "neighbours": {"Ca": "4 Ca (1 at 2.92 and 3 at 3.45 Å), 9 Ir (3 at 3.03 and 6 at 3.17 Å) and 3 Nb at 3.30 Å", "Nb": "6 Ir at 2.64 Å and 6 Ca at 3.30 Å [icosahedron]", "Ir": "2 Nb at 2.64 Å, 4 Ir (2 at 2.70 and 2 at 2.93 Å) and 6 Ca (2 at 3.03 and 4 at 3.17 Å) [icosahedron]"}, "lowest_mixture_of_other_formulas": [{"formula": "Ca5Ir2", "space_group": "C2/c", "share_of_atoms": 0.424, "formation_energy_eV_per_atom": -0.347, "structure_is_from": "Alexandria"}, {"formula": "NbIr3", "space_group": "P6_3/mmc", "share_of_atoms": 0.424, "formation_energy_eV_per_atom": -0.687, "structure_is_by_analogy": true}, {"formula": "CaNb2Ir2", "space_group": "I4/mmm", "share_of_atoms": 0.151, "formation_energy_eV_per_atom": -0.551, "structure_is_from": "OQMD"}], "energy_above_that_mixture_meV_per_atom": -58}, "structure": {"cell": {"a": 5.633, "c": 8.121}, "sites": [["Ca", "4f", "1/3", "2/3", 0.0701], ["Nb", "2a", 0, 0, 0], ["Ir", "6h", 0.8264, 0.6528, 0.25]], "relaxed_in": "r²SCAN", "before_relaxation": {"source": "a guess, made by putting other elements into another crystal's structure, and relaxing or resizing it with learned potentials", "space_group": "P6_3/mmc", "cell": {"a": 5.625, "c": 8.105}, "sites": [["Ca", "4f", "1/3", "2/3", 0.0709], ["Nb", "2a", 0, 0, 0], ["Ir", "6h", 0.8246, 0.6492, 0.25]]}}, "notes_on_the_results": {"notes": ["The NbIr₃ in the mixture lies 9 meV per atom below a measured form, which is in space group Pm-3m (COD 1538111).", "The relaxed crystal is itself among the listed phases, one built by analogy with a form of Ca₂MgIr₃.", "No lower state came from starting with parallel or opposed spins."]}, "run_times": {"relaxation_and_ground_state": ["The learned potential PET-MAD, first guess at the structure, which DFT may not use (12 atoms): 9 s on 4 vCPUs (AMD EPYC).", "r²SCAN single point, 9 runs (12 atoms): from 14 s (240 k-points, light settings) to 26 s (245 k-points, spin-polarised, light settings) on 4 vCPUs (AMD EPYC), summing to 2.9 min.", "r²SCAN single point, 3 runs (24 atoms, spin-polarised, light settings): from 19 s (147 k-points) to 29 s (120 k-points) on 16 vCPUs (AMD EPYC), summing to 73 s.", "r²SCAN relaxation (12 atoms, 245 k-points, 5 steps): 6 s on 16 vCPUs (AMD EPYC).", "r²SCAN single point with band energies (12 atoms, 245 k-points, bands at 95 k-points): 13 s on 16 vCPUs (AMD EPYC).", "r²SCAN single point with density of states (12 atoms, 100 k-points, 800-point k-mesh for the density of states): 25 s on 4 vCPUs (AMD EPYC).", "r²SCAN+SOC single point with density of states (12 atoms, 100 k-points, 800-point k-mesh for the density of states): 16 s on 16 vCPUs (AMD EPYC).", "Together these used 42 vCPU-minutes."]}}